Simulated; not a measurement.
{"formula": "ScGa7N8", "space_group": "Cm", "property": "surface energy and band edges", "of": {"face": "(0 2 1)", "terminations": ["Ga4N4, with ScGa3N4 at 0.93 Å beneath it as cut", "ScGa3N4, with Ga4N4 at 0.93 Å beneath it as cut"]}, "method": {"name": "r²SCAN on a slab, with HSE06 for the band edges that are marked so", "program": "dft", "known_error": "In our tests on ten faces, ionisation energies were on average 0.4 eV off in HSE06 and 0.8 in r²SCAN, and up to 1.1 and 1.7 too low (MgO), and seven faces' affinities 0.3 and 0.4 eV off on average, and up to 0.9 and 1.2; the surface energy is untested."}, "notes": ["The band edges are the crystal's own, and leave out the face's states in the gap, which either side may hold.", "The cut breaks 10.4 Ga–N (1.93 to 1.98 Å) and 1.5 Sc–N (2.04 Å) bonds per nm², for the two new faces together.", "The slab's two sides differ, so its energy and stress are their means, and any pair of numbers is in the order of the terminations.", "The slab is bare and stoichiometric. A learned potential (PET-OMat) chose its cut and starting positions, from which r²SCAN relaxed it, with its middle held. A reconstruction may have been missed.", "The remaining notes are on the crystal's structure and ground state.", "The gap in r²SCAN is typically 20 to 30% too narrow, by our tests."], "caution": "Some of these results are doubtful; see the notes after them.", "values": {"mean_surface_energy_J_per_m2": 1.7, "ionisation_energy_eV": [6.25, 5.15], "electron_affinity_eV": [3.67, 2.58], "ionisation_energy_hse06_eV": [6.66, 5.56], "electron_affinity_hse06_eV": [3.28, 2.17], "filled_surface_states_above_valence_top_eV": 0.26, "empty_surface_states_below_conduction_bottom_eV": 0.22, "mean_tensile_surface_stress_averaged_over_directions_N_per_m": -0.7, "outer_atoms_move_out_from_slab_middle_A": [{"N": {"least": -0.1, "greatest": 0.09}, "Ga": -0.31}, {"Ga": {"least": -0.39, "greatest": -0.23}, "N": -0.09, "Sc": 0.19}]}, "structure": {"cell": {"a": 10.434, "b": 6.445, "c": 7.64, "beta": 133}, "sites": [["Sc", "2a", 0, 0, 0], ["Ga", "2a", 0.0884, 0, 0.6671], ["Ga", "2a", 0.504, 0, 0.0043], ["Ga", "2a", 0.5812, 0, 0.6645], ["Ga", "4b", 0.2518, 0.2526, 0.5012], ["Ga", "4b", 0.338, 0.248, 0.1709], ["N", "2a", 0.1984, 0, 0.9997], ["N", "2a", 0.2771, 0, 0.6679], ["N", "2a", 0.6937, 0, 0.0023], ["N", "2a", 0.7623, 0, 0.6538], ["N", "4b", 0.027, 0.2599, 0.1763], ["N", "4b", 0.4406, 0.2518, 0.5021]], "relaxed_in": "r²SCAN", "starting_structure": "an ordered model of a disordered alloy, made by putting other elements into a structure from the Materials Project or the Crystallography Open Database and relaxing it with the learned potential PET-OMat", "slab": {"atoms": 96, "thickness_A": 16.7, "surface_cell": {"a": 6.45, "b": 10.43, "gamma": 90.1}}}, "ground_state": {"method": "r²SCAN", "program": "dft", "energy_above_hull_meV_per_atom": 71, "magnetic_order": "none"}, "notes_on_the_results": {"notes": ["The surface stress isn't converged with thickness: a thinner slab gives -0.5 N/m."]}, "run_times": {"this_property": ["The learned potential PET-OMat, first guess at the structure, which DFT may not use (16 atoms): 9 s on 4 vCPUs (AMD EPYC).", "The learned potential PET-OMat, screening and relaxations of candidate slabs, 4 runs (at most 128 atoms): from 50 s (1 face) to 6.5 min (14 faces) on 16 vCPUs, summing to 11 min.", "r²SCAN single point, 21 runs: from 12 s (48 atoms, 16 k-points, cell with vacuum) to 6.2 min (80 atoms, 81 k-points, cell with vacuum) on 16 vCPUs (AMD EPYC), summing to 31 min.", "r²SCAN single point, 8 runs: from 9 s (16 atoms, 80 k-points) to 30 s (32 atoms, 16 k-points, cell with vacuum) on 4 vCPUs (AMD EPYC), summing to 2.4 min.", "r²SCAN relaxation in a fixed cell, 9 runs (cell with vacuum): from 13 s (32 atoms, 9 k-points, 4 steps) to 3.0 min (80 atoms, 36 k-points, 5 steps) on 16 vCPUs (AMD EPYC), summing to 7.5 min.", "r²SCAN single point with band energies, 3 runs (cell with vacuum): from 28 s (48 atoms, 16 k-points, bands at 13 k-points) to 1.8 min (96 atoms, 8 k-points, bands at 17 k-points) on 16 vCPUs (AMD EPYC), summing to 2.7 min.", "r²SCAN single point with band energies (16 atoms, 45 k-points, bands at 1 k-point): 9 s on 4 vCPUs (AMD EPYC).", "HSE06 single point (16 atoms, 45 k-points): 13 s on 16 vCPUs (AMD EPYC).", "HSE06 single point, 4 runs (cell with vacuum): from 96 s (32 atoms, 4 k-points) to 44 min (48 atoms, 16 k-points) on 16 vCPUs (AMD EPYC), summing to 66 min.", "Together these used 32 vCPU-hours.", "These runs were for 7 cuts of its faces together."]}}